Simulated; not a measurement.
{"formula": "SiP2O7", "space_group": "P6_3/m", "property": "point defect", "of": {"defect": "Cl on O's site", "site": ["O", "12i", 0.0637, 0.3298, 0.086]}, "method": {"name": "HSE06 supercell at one k-point, with the atoms held where r²SCAN left them after a search in PBEsol, and corrected for its size", "program": "VASP 6.6.1, with our DFT code for the band gap and the permittivities, and pydefect 0.10.1 for the correction"}, "notes": ["Only the nearest neighbours are listed, so longer bonds may be left out.", "The remaining notes are on the crystal's structure and ground state.", "A real form can lie above another if it is made at high pressure or temperature. DFT can also misrank two forms, as r²SCAN puts rutile above anatase, and hcp Co above bcc.", "The gap in r²SCAN is typically 20 to 30% too narrow, by our tests."], "caution": "Some of these results are doubtful; see the notes after them.", "values": {"host_band_gap_eV": 8.19, "stable_charges": [1, -1], "transition_levels": [{"charges": "+1/-1", "above_valence_band_eV": 4.82, "below_conduction_band_eV": 3.37}]}, "structure": {"cell": {"a": 4.718, "c": 12.032}, "sites": [["Si", "2b", 0, 0, 0], ["P", "4f", "1/3", "2/3", 0.12], ["O", "2c", "1/3", "2/3", 0.25], ["O", "12i", 0.0637, 0.3298, 0.086]], "relaxed_in": "r²SCAN", "starting_structure": "a measured one from the Crystallography Open Database"}, "ground_state": {"method": "r²SCAN", "program": "our DFT code", "energy_above_hull_meV_per_atom": 6, "magnetic_order": "none"}, "notes_on_the_results": {"notes": ["Charges from +1 to −1 were calculated, in a supercell of 80 atoms whose images lie 9.4 Å apart. There, at one mean-value k-point, away from Γ, VASP relaxed 13 defect structures with PBEsol, and then, with r²SCAN, the best at each charge that the defect held. A relaxation stops, often at its first step in the second functional, once it is predicted to gain under 4 meV more in the first or 8 meV in the second, and that gain is counted. One that runs out of steps may have up to 50 meV left. The size correction (after Kumagai and Oba) uses a static permittivity of 5.6 to 6.1 by axis. Of two sites it is on the one that is lowest at a charge of +1, by 1.07 eV in PBEsol. Its other charges were started only there, and on another site its levels may differ.", "VASP then ran HSE06 on three of the defect's structures and on the perfect cell, with the atoms held. Those are the states that were stable in r²SCAN or might become so, and the hybrid hasn't tested any other charge. The valence-band top is the perfect cell's highest level, moved by r²SCAN's step from its k-point to the true top, and the gap of 8.2 eV is HSE06's by our DFT code.", "As the Fermi level rises through the gap, the defect's charge goes from +1 to −1. (+1/−1) lies 4.82 eV above the valence-band top and 3.37 eV below the conduction-band bottom. It takes more than one electron at once (negative U), and there the charge 0 lies 0.66 eV higher.", "Counting from the valence-band top, the study from r²SCAN's energies, in the same gap, has (+1/−1) at 4.81 eV.", "At a charge of +1, it has 1 P at 1.98 Å, where O had 1 P at 1.51 Å and 1 Si at 1.77 Å (of which 1 Si is now 2.64 Å away), and lies 0.8 Å off the site. At a charge of −1, it has 1 Si at 2.08 Å and 1 O at 2.53 Å, where O had 1 P at 1.51 Å, 1 Si at 1.77 Å and 1 O at 2.45 Å (of which 1 P is now 3.07 Å away), and lies 0.4 Å off the site, and one P atom has moved 1.4 Å away from the defect's site.", "At a charge of −1 at least one starting structure didn't settle, or rearranged the whole cell, and is left out.", "HSE06 often makes so wide a gap too narrow, by a few tenths of an eV or, in the widest, by over 2 eV, so levels may lie further from one edge or both than is given, and one just inside the true gap may be missed.", "The remaining notes are on the crystal's structure and ground state.", "The crystal's relaxation began in space group P6_3 with 20 atoms in the primitive cell, and ended within 0.03 Å of the higher symmetry of space group P6_3/m.", "The crystal lies 6 meV per atom above another structure of this formula, a measured one (COD 8103663) in space group P2_1/c."], "on_the_method": {"known_error": "Twenty donors' levels were 0.13 eV from measured ones on average, but the eight deeper than 0.1 eV were 0.3 off and the worst 1.2."}}, "run_times": {"this_property": ["Our DFT code, r²SCAN single point (20 atoms, 50 k-points): 8 s on 4 vCPUs (AMD EPYC).", "Our DFT code, HSE06 single point with band energies (20 atoms, 32 k-points, bands at 1 k-point): 27 s on 16 vCPUs (AMD EPYC).", "Our DFT code, r²SCAN single point with band energies (20 atoms, 108 k-points, bands at 4 k-points): 10 s on 4 vCPUs (AMD EPYC).", "Our DFT code, r²SCAN DFPT Γ-point phonons, permittivity and Born charges with their ground state (20 atoms, 50 k-points, further k-points of its own for the field's response): 24 s on 16 vCPUs (AMD EPYC).", "pydefect, finite-size charge corrections, 14 runs: 2 to 3 s each on 4 vCPUs, summing to 35 s.", "Its runs, timed or not, include those on the perfect crystal, and the semilocal search for the defect's structures."]}}